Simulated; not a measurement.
{"material": "amorphous SiO₂/largely crystalline HfO₂ with an oxide layer of 50% Dy and 50% Po", "family": "dipole layers between amorphous silica and largely crystalline hafnia", "design": {"dopant": "Dy", "codopant": "Po", "share": 50}, "added_cations_1e14_per_cm2": {"Dy": 3.63, "Po": 3.63}, "method": "Learned potentials made this structure. NEP89 quenched the two films, and PET-MAD relaxed them, and then, with every mass set to 25 u, melted the middle of the stack at 5000 K, held it at 3200 K for 4.5 ps, cooled it to 1400 K in 9 ps and then to 100 K, and relaxed it. r²SCAN in our DFT code at 500 eV (PAW, Γ point, dipole correction) then relaxed it for up to 12 steps, towards 0.12 eV/Å. Atoms tagged 0 stayed where the potentials put them, and those tagged 2 moved as one body. The undoped stacks' and crystalline oxides' values were calculated beforehand in our DFT code, with the same PAW files. A threshold shift is the vacuum step of a blank, which is the same stack with a layer of HfO₂, less this stack's. The learned potential is poor for open 4f shells, so it melted Y in place of Dy, and only the DFT relaxation tells the two apart. There Dy is trivalent, with its 4f electrons held in the core, so their levels are left out of the gap.", "check_against_measurements": "This method missed its check: for six elements, differences between mean shifts were 0.32 V off, where 0.25 was allowed and predicting no change gives 0.44. That supports a large change's direction, and not its size. The other quantities are unchecked. Measured with Dy alone, in other stacks: about −0.25 V from a 1 nm cap, of which an unknown share reached the interface (Van Elshocht et al., Journal of Vacuum Science and Technology B 27, 209, 2009). No measured shift was compared for Po.", "limits": "There is no silicon channel, gate metal or fixed charge, and the layer was put at the interface by hand. The potentials have no explicit long-range electrostatics. PET-MAD's energies favour large dipoles more than r²SCAN's do, so it probably exaggerates differences between layers. The slab's free faces can set its gap. The melt's height is fixed by an assumed volume for each oxide, which the added thickness mostly repeats.", "note": "This is one small glass. Its step scatters from glass to glass by 0.6 to 1.2 V, depending on the layer, so only the mean of many is a prediction. A state's shares are as our DFT code divides it among the atoms, and another division would give other shares.", "caution": "Some of these results are doubtful; see the notes after them.", "zero_of_the_shifts": "The blank only adds HfO₂ to HfO₂, which should shift nothing, yet its vacuum step lies 0.26 ± 0.05 V from that of the stack with no layer, for an unknown cause. So the zero of these shifts is unsure by about that much, and those from the blank were mostly more negative than the measured ones.", "threshold_shift_of_all_cells_V": {"mean": -0.681, "standard_error": 0.073, "cells": 126, "mean_from_the_stack_with_no_layer": -0.402}, "r2SCAN": {"vacuum_step_hafnia_less_silica_eV": -0.478, "slab_gap_eV": 2.913, "highest_filled_state_shares": {"O": 0.87, "Si": 0.01, "Hf": 0.03, "Dy": 0.0, "Po": 0.09}, "lowest_empty_state_shares": {"O": 0.5, "Si": 0.03, "Hf": 0.0, "Dy": 0.02, "Po": 0.46}, "threshold_shift_V": -0.27, "largest_force_left_eV_per_angstrom": 0.311, "dopants": {"Dy": {"effective_coordination_number": 5.09, "oxygen_bond_angstrom": 2.232, "share_of_its_oxygens_on_Si": 0.26, "share_of_its_oxygens_on_Hf": 0.63}, "Po": {"effective_coordination_number": 3.16, "oxygen_bond_angstrom": 2.025, "share_of_its_oxygens_on_Si": 0.38, "share_of_its_oxygens_on_Hf": 0.31}}, "Si_O_Si_bridges": 43, "oxygens_on_one_Si": 10, "O_O_bonds": 0}, "structure_from_the_learned_potentials": {"cell_angstrom": [10.5, 10.5, 29.0], "elements": "O Si Si O Si Si O O O O O O O O Si Si O Si O O Si O Si O O O O O O O O O Si Si Si Si O Si O O O O O O O O O Si Si Si O O Si O Si Si Si O O Si O Si O O O O O O O O Si O O O O Hf O Hf Hf O O Hf O O Hf O O O O O O O O O Hf O O O O Hf Hf O Hf Hf Hf O O Hf O Hf O O Hf Hf Hf O Hf O Hf Hf O Hf O O O O O O O O O O O O Hf O O Hf O O Hf Hf O O Dy O Dy Po Dy O O Po O O O Dy O Po Po O O O O O O O", "tags": "0011110101001001111010101000011110000011100111111000010001011110000010012121122121112112222211121212122112222122222112121111111221211112222112121111111111111111111111", "positions_angstrom": [[3.792, 8.636, 7.534], [7.759, 6.128, 5.801], [9.776, 1.051, 9.304], [3.833, 1.699, 12.572], [10.494, 8.728, 8.773], [3.388, 0.29, 11.852], [2.529, 9.743, 5.604], [4.009, 5.296, 9.712], [0.84, 8.974, 7.408], [9.574, 7.382, 8.791], [9.82, 1.981, 7.936], [0.315, 0.647, 5.916], [0.778, 8.539, 10.191], [5.934, 2.507, 5.51], [5.158, 8.145, 8.275], [7.159, 2.2, 14.362], [7.611, 3.432, 11.556], [3.152, 1.322, 8.928], [6.618, 5.908, 13.567], [5.305, 6.587, 7.892], [0.479, 0.561, 11.978], [7.894, 6.068, 7.412], [6.195, 6.507, 12.172], [7.062, 10.428, 5.464], [6.562, 3.414, 9.223], [6.581, 5.103, 5.352], [7.075, 1.338, 7.662], [5.059, 8.904, 5.227], [7.426, 7.683, 5.392], [0.687, 4.876, 15.292], [5.054, 8.545, 9.817], [6.16, 1.302, 10.433], [7.367, 4.362, 10.27], [0.003, 4.905, 5.939], [1.467, 10.311, 6.689], [2.9, 5.617, 5.734], [6.392, 8.9, 7.532], [5.436, 4.038, 5.818], [4.614, 6.963, 11.978], [6.711, 8.072, 11.851], [8.61, 1.465, 10.323], [0.161, 3.307, 5.786], [8.515, 2.015, 5.613], [6.553, 5.621, 10.855], [1.923, 10.414, 12.374], [0.532, 1.018, 10.366], [2.822, 2.836, 9.449], [7.442, 1.815, 11.375], [6.084, 1.846, 8.858], [7.073, 1.446, 6.044], [10.377, 5.223, 7.538], [4.625, 1.343, 8.242], [3.629, 8.592, 5.898], [8.746, 4.966, 9.655], [6.535, 8.962, 5.893], [9.963, 1.967, 6.316], [4.356, 5.309, 8.157], [4.093, 0.866, 15.125], [9.2, 5.596, 5.218], [4.094, 2.169, 14.215], [3.295, 0.411, 10.245], [5.142, 8.427, 11.415], [9.503, 10.014, 8.842], [1.372, 5.433, 5.266], [4.016, 4.548, 5.146], [2.956, 5.472, 7.359], [5.168, 4.098, 7.433], [2.117, 0.875, 7.763], [9.905, 9.871, 12.332], [3.246, 7.139, 5.326], [9.157, 5.873, 8.391], [7.425, 1.367, 12.91], [4.243, 7.307, 23.854], [2.634, 6.602, 18.086], [0.746, 10.121, 23.809], [6.035, 10.306, 19.739], [1.85, 4.407, 11.643], [0.745, 3.501, 22.319], [4.246, 8.753, 22.332], [9.327, 1.144, 17.904], [5.997, 4.916, 21.837], [2.386, 5.26, 19.681], [7.751, 6.23, 19.743], [4.338, 0.962, 19.953], [4.244, 3.5, 22.321], [4.225, 6.288, 20.054], [2.544, 1.622, 18.352], [5.997, 10.166, 21.847], [0.744, 4.867, 23.794], [7.743, 10.12, 23.808], [7.747, 4.868, 23.794], [2.495, 4.915, 21.838], [7.805, 3.72, 20.22], [0.676, 9.681, 16.536], [2.49, 0.036, 19.721], [7.742, 2.063, 23.85], [7.813, 6.696, 16.293], [7.742, 7.308, 23.852], [0.616, 2.218, 16.288], [5.994, 6.163, 23.424], [2.612, 4.557, 16.094], [4.243, 2.061, 23.852], [0.745, 8.754, 22.334], [0.704, 2.495, 18.389], [7.721, 2.465, 18.609], [2.496, 2.386, 22.036], [9.495, 7.64, 22.042], [7.745, 8.754, 22.332], [9.494, 10.167, 21.852], [5.958, 5.164, 19.705], [5.994, 7.64, 22.041], [2.494, 10.167, 21.849], [9.494, 6.161, 23.424], [9.493, 0.919, 23.433], [2.494, 6.162, 23.424], [0.718, 9.073, 20.114], [9.582, 5.174, 19.697], [0.745, 2.063, 23.848], [9.433, 10.232, 19.712], [5.994, 0.915, 23.43], [4.371, 8.961, 20.253], [7.778, 7.527, 18.174], [2.797, 9.225, 18.253], [0.193, 6.719, 12.838], [0.675, 3.738, 20.157], [6.192, 3.755, 18.27], [9.194, 8.962, 18.162], [9.494, 2.388, 22.038], [4.249, 10.119, 23.806], [0.595, 1.026, 19.793], [4.246, 4.866, 23.794], [5.794, 6.49, 18.05], [0.737, 6.327, 19.963], [5.507, 8.156, 15.448], [4.23, 7.756, 18.634], [9.496, 4.915, 21.836], [5.993, 2.387, 22.037], [7.744, 3.502, 22.319], [2.495, 7.641, 22.042], [4.183, 3.771, 20.016], [4.418, 2.483, 18.434], [2.495, 0.918, 23.431], [7.692, 8.969, 20.213], [0.745, 7.307, 23.853], [0.812, 3.793, 13.414], [4.045, 3.383, 16.725], [9.211, 4.941, 16.165], [9.971, 0.594, 15.924], [0.814, 7.976, 18.149], [6.032, 1.201, 18.033], [9.338, 3.742, 18.101], [5.749, 6.2, 15.56], [5.982, 9.033, 18.104], [8.214, 3.349, 14.849], [1.806, 4.204, 17.984], [5.608, 10.227, 16.122], [3.627, 6.08, 15.492], [9.796, 7.914, 11.626], [3.615, 3.836, 11.062], [9.626, 6.359, 17.968], [4.484, 9.657, 12.186], [2.872, 3.303, 14.33], [0.177, 1.821, 12.925], [7.225, 0.968, 15.43], [7.765, 1.015, 19.976], [5.615, 2.815, 14.19]]}, "structure_after_r2SCAN": {"cell_angstrom": [10.5, 10.5, 29.0], "elements": "O Si Si O Si Si O O O O O O O O Si Si O Si O O Si O Si O O O O O O O O O Si Si Si Si O Si O O O O O O O O O Si Si Si O O Si O Si Si Si O O Si O Si O O O O O O O O Si O O O O Hf O Hf Hf O O Hf O O Hf O O O O O O O O O Hf O O O O Hf Hf O Hf Hf Hf O O Hf O Hf O O Hf Hf Hf O Hf O Hf Hf O Hf O O O O O O O O O O O O Hf O O Hf O O Hf Hf O O Dy O Dy Po Dy O O Po O O O Dy O Po Po O O O O O O O", "tags": "0011110101001001111010101000011110000011100111111000010001011110000010012121122121112112222211121212122112222122222112121111111221211112222112121111111111111111111111", "positions_angstrom": [[3.792, 8.636, 7.534], [7.759, 6.128, 5.801], [9.704, 1.009, 9.263], [3.623, 1.662, 12.417], [10.465, 8.731, 8.752], [3.266, 0.202, 11.777], [2.529, 9.743, 5.604], [4.064, 5.182, 9.706], [0.84, 8.974, 7.408], [9.545, 7.382, 8.791], [9.82, 1.981, 7.936], [0.315, 0.647, 5.916], [0.704, 8.539, 10.194], [5.934, 2.507, 5.51], [5.158, 8.145, 8.275], [6.709, 1.88, 14.287], [7.604, 3.402, 11.504], [3.157, 1.269, 8.938], [6.598, 5.61, 13.303], [5.305, 6.587, 7.892], [0.383, 0.551, 11.917], [7.894, 6.068, 7.412], [6.202, 6.426, 12.028], [7.062, 10.428, 5.464], [6.637, 3.405, 9.143], [6.581, 5.103, 5.352], [7.075, 1.338, 7.662], [5.059, 8.904, 5.227], [7.426, 7.683, 5.392], [0.309, 4.603, 15.156], [5.074, 8.543, 9.816], [6.066, 1.35, 10.388], [7.411, 4.341, 10.208], [0.003, 4.905, 5.939], [1.467, 10.311, 6.689], [2.9, 5.617, 5.734], [6.392, 8.9, 7.532], [5.436, 4.038, 5.818], [4.609, 6.88, 11.88], [6.683, 8.027, 11.846], [8.528, 1.367, 10.299], [0.161, 3.307, 5.786], [8.515, 2.015, 5.613], [6.621, 5.662, 10.658], [1.799, 10.344, 12.307], [0.468, 0.915, 10.284], [2.819, 2.737, 9.55], [7.359, 1.792, 11.323], [6.068, 1.872, 8.822], [7.073, 1.446, 6.044], [10.377, 5.223, 7.538], [4.625, 1.343, 8.242], [3.629, 8.592, 5.898], [8.824, 4.917, 9.641], [6.535, 8.962, 5.893], [9.963, 1.967, 6.316], [4.356, 5.309, 8.157], [3.623, 0.625, 14.856], [9.2, 5.596, 5.218], [3.689, 2.058, 14.15], [3.238, 0.227, 10.159], [5.108, 8.384, 11.417], [9.426, 9.982, 8.763], [1.372, 5.433, 5.266], [4.016, 4.548, 5.146], [2.956, 5.472, 7.359], [5.168, 4.098, 7.433], [2.117, 0.875, 7.763], [9.814, 9.857, 12.36], [3.246, 7.139, 5.326], [9.157, 5.873, 8.391], [7.171, 1.245, 12.804], [3.62, 6.513, 23.516], [1.961, 5.799, 17.716], [0.123, 9.327, 23.471], [5.375, 9.586, 19.392], [1.807, 4.536, 11.435], [0.122, 2.707, 21.981], [3.623, 7.959, 21.994], [8.722, 0.445, 17.57], [5.374, 4.122, 21.499], [1.754, 4.502, 19.42], [7.145, 5.472, 19.529], [3.714, 0.243, 19.621], [3.621, 2.706, 21.983], [3.596, 5.543, 19.651], [1.958, 0.849, 17.975], [5.374, 9.372, 21.509], [0.121, 4.073, 23.456], [7.12, 9.326, 23.47], [7.124, 4.074, 23.456], [1.872, 4.121, 21.5], [7.2, 2.944, 19.878], [0.081, 8.947, 16.181], [1.894, -0.721, 19.388], [7.119, 1.269, 23.512], [7.316, 6.152, 16.069], [7.119, 6.514, 23.514], [0.041, 1.478, 15.972], [5.371, 5.369, 23.086], [2.166, 4.367, 16.06], [3.62, 1.267, 23.514], [0.122, 7.96, 21.996], [0.132, 1.761, 18.04], [7.111, 1.758, 18.245], [1.873, 1.592, 21.698], [8.872, 6.846, 21.704], [7.122, 7.96, 21.995], [8.871, 9.373, 21.514], [5.354, 4.43, 19.386], [5.371, 6.846, 21.703], [1.871, 9.373, 21.511], [8.871, 5.367, 23.086], [8.87, 0.125, 23.095], [1.871, 5.368, 23.086], [0.103, 8.336, 19.778], [8.977, 4.42, 19.436], [0.122, 1.269, 23.51], [8.83, 9.55, 19.394], [5.371, 0.121, 23.093], [3.753, 8.19, 19.879], [7.184, 6.883, 18.06], [2.166, 8.459, 17.913], [-0.058, 6.531, 12.592], [0.073, 2.974, 19.84], [5.588, 3.053, 17.941], [8.61, 8.309, 17.842], [8.871, 1.594, 21.7], [3.626, 9.325, 23.468], [0.008, 0.285, 19.436], [3.623, 4.072, 23.456], [5.295, 5.816, 17.766], [0.142, 5.578, 19.701], [5.32, 7.781, 14.867], [3.613, 7.007, 18.22], [8.872, 4.121, 21.498], [5.37, 1.593, 21.7], [7.12, 2.708, 21.981], [1.872, 6.847, 21.704], [3.571, 3.015, 19.684], [3.766, 1.802, 18.06], [1.872, 0.124, 23.094], [7.044, 8.187, 19.83], [0.122, 6.513, 23.515], [0.594, 3.929, 13.101], [3.462, 2.898, 16.406], [8.79, 4.429, 15.998], [9.406, -0.113, 15.631], [0.184, 7.294, 17.839], [5.369, 0.518, 17.692], [8.774, 3.06, 17.797], [5.444, 5.841, 15.185], [5.308, 8.359, 17.706], [7.757, 2.956, 14.841], [1.257, 3.444, 17.719], [5.04, 9.741, 15.77], [3.32, 5.915, 15.622], [9.677, 7.946, 11.535], [3.548, 3.811, 11.095], [9.005, 5.719, 17.802], [4.382, 9.588, 12.176], [2.552, 3.276, 14.062], [0.051, 1.912, 12.677], [6.665, 0.555, 15.222], [7.121, 0.265, 19.594], [5.241, 2.628, 14.125]]}, "notes_on_the_results": {"known_limit": "Where our DFT code holds a lanthanide's 4f shell in the core, it uses pslibrary's PAW files with an added f projector. That projector was set by agreement with VASP, so a repeat in VASP isn't wholly independent. "}, "run_times": ["melt and quench of 2 cells with the learned potential PET-MAD, 64 runs (166 atoms): 2,064 to 7,037 s each on 4 vCPUs (AMD EPYC, Intel Xeon).", "r²SCAN relaxation in our DFT code, 128 runs (166 atoms): 518 to 2,985 s each on 16 vCPUs (AMD EPYC, Intel Xeon).", "HSE06 single point in our DFT code, 4 runs (166 atoms): 875 to 1,582 s each on 16 vCPUs (AMD EPYC, Intel Xeon)."]}